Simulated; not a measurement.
{"film": "NiSi", "face": "NiSi(111)", "precursor": "Ni(acac)2", "co_reactants": ["SiH4"], "abbreviations": {"Hacac": "acetylacetone (enol), C5H8O2", "acac": "acetylacetonate, C5H7O2"}, "about": "A calculated cycle of thermal atomic layer deposition (ALD), in growth on one face of the film itself, so it says nothing of nucleation on another material. Its values are calculated, and use a measurement only where they say so. The precursor and the process may never have been tried, and volatility wasn't calculated. * marks an adsorbed species, (g) a gas and (s) a solid. Formulas show which atoms are joined, and no multiple bonds.", "caveat": "In rev-vdW-DF2's tests of this slab with Cl, CO and an adatom, a finer k-mesh than the energies' moved an energy of adsorption by up to 0.01 eV (0.8%), a wider cell (where the site was the same) by 0.009 eV (0.7%), and more held layers by 0.03 eV (2.3%), where the percentages are of those energies' mean size.", "series": ["Thermal ALD on NiSi(111) with SiH4, in which the metal's precursor changes", "Thermal ALD on NiSi(111) from Ni(acac)2, in which the co-reactant changes", "Thermal ALD from Ni(acac)2 and SiH4, in which the film or its face changes"], "conditions": "Ni(acac)2 at 10 Pa for 2 s, then SiH4 at 100 Pa for 10 s, each followed by 5 s in vacuum.", "method": {"slab": "The slab was cut from the crystal at rev-vdW-DF2's lattice (a = 5.156, b = 3.364, c = 5.600 Å), and is 8.2 Å thick, with its lowest 57% of atoms held and Ni and Si outermost. In rev-vdW-DF2 it had the lowest surface energy, by only 1 to 3%, of 39 endings of 9 low-index faces that aren't polar, each in its smallest cell, at chemical potentials midway between those of the film's equilibria with its two neighbouring solids.", "dft": "Plane-wave PAW DFT in our DFT code. Each adsorbed fragment and each step was calculated alone on a slab about 11 to 14 Å wide. Learned potentials proposed poses and paths, and rev-vdW-DF2 gave the structures and the adsorbates' harmonic vibrations. r²SCAN+rVV10, optB88-vdW and RPBE are single points on those. optB88-vdW is close kin to rev-vdW-DF2, so their agreement shows little. RPBE has no dispersion, and can leave a molecule unbound on those structures, which acts as a false barrier to its landing, so its kinetics means little for bulky precursors.", "network": "The steps were listed by rule: the loss of each ligand, the scissions of small fragments, chosen transfers of H and of ligands, and the ways to volatile products. A step outside that list may be faster. A metal complex or silane that any of our cycles doses is taken only in the pose in which it lands, even where a step makes it on the face. Some have a form that is lower by 0.2 to about 2 eV, so such a step can be far too slow. A larger ligand breaks down only by the one or two routes that a rough search with the learned potential PET-MAD found easiest, and takes H in one order. That choice matters: for one Ru precursor, adding other cycles' carbon fragments cut the growth 7 to 600 times, and the precursor's own deposition thousands of times.", "rates": "Harmonic transition-state theory, on the adsorbates' own modes less a saddle's lowest, with those under 50 cm⁻¹ raised to that, and ideal gases with their full entropy. There's no tunnelling, and equivalent paths count once. Diffusion and a molecule's landing in its adsorbed state are assumed to have no barrier. An atom joins or leaves a solid, with no barrier, as a bare adatom. On a flat face a lone one usually lies well above the solid, so the last ligand may leave more easily at a real step or island. A metal atom can also do so with one of the face's O, as at a kink, and in a further run with one halogen. Either can give etching, which may or may not be real. Where DFT's layers of a compound film's own elements, or of Al or Zn, gather into islands, atoms also pass straight between those and the solids, which can speed etching as well as growth, though a step's values are a lone adatom's. Other atoms first have to leave theirs.", "simulation": "Our own mean-field rate equations, with 15 sites a nm² and nothing fitted to measurements, ran from the clean face for up to 100 cycles. Residues can go on building up for thousands, so even a growth that isn't marked as still changing may later fall, or stop. By-products never return, one with a metal, Si or B but no C or H leaves no faster than its vapour pressure in that functional allows (where it isn't also a reactant, and the calculated solids and 100 Pa of O2 can make it up; RPBE's is often many powers of ten above the others', and can give false etching), and the face keeps its structure. In a cycle, residues stay on top and block the face, and a solid that their chemical potentials favour is only noted. The precursor was also run by itself, on the steps that all its cycles on this face share, and once more with its metal's carbides, nitrides, oxides and phosphides free to grow and one atomic layer of the film within reach. Any carbon of its own can also become graphite, with no barrier, in a third such run, and in no other. In those three its own O, and its N except on a nitride, are crowded as its other fragments are. No other solid has a surface of its own, so the model can miss the growth of an oxide that ends a real window. The cycles ended sooner only where they repeated exactly, or were very slow to integrate. Any others are marked as still changing if their deposit varied by over 5% plus 0.005 atoms a nm² in the last 30, unless they swing. A swing's mean can depend on the time steps. The metal and each calculated compound of the film's two elements can grow, with no barrier to nucleation or to mixing, though a bare metal atom reaches a compound only through its pure solid, and one atomic layer of the earlier film can react in each cycle, or in the whole of a reactant's run by itself. Many windows rest on that depth. Si or B that nothing takes up stays adsorbed, so its dose limits itself by assumption. Bare foreign adatoms that are under 1e-20 a site name no solid, unless the face also holds islands of them, or bare carbon chains.", "crowding": "A fragment's binding weakens as in DFT's layers of it, or of one with the same two or more atoms other than H, and steeply beyond the densest, which a small cell can make too sharp for a large ligand. Any other, and NH3, is raised by the layer's spreading pressure times its van der Waals footprint, and if it's volatile by at most its binding. Any attraction in DFT's layers is left out, unless single atoms gather into islands. A gas with a calculated vapour pressure counts as volatile above 1e-4 Pa, a sharp switch that can itself start or stop the growth. Only this cycle's own layers lend their curves, so another cycle on this face may crowd the same fragment differently. A molecule that may lie on top of the layer takes almost no room, so one that evaporates slowly can pile up past a layer. A metal complex's saddle is raised as its reactants are, and any other by the mean of its two sides. There are no hydrogen bonds between unlike species, so NH3 and H2O are hindered too much. In 5678 of our rev-vdW-DF2 calculations of a fragment or a saddle in a layer of another, made after this rule was chosen, the mean rise was 0.52 eV, and 0.80 eV by this rule, whose mean error was 0.50 eV (77% of the rises' mean size). 40% of those layers were of O, CO, Cl or F, and 75% on pure metals. A full layer can jam, since a step's products need their whole size in it, which can give a false lack of growth. Growth can be very sensitive to those sizes: making one residue 7% smaller cut one cycle's a hundredfold, and giving fragments that differ only in H their own sizes, in place of one, moved some onsets by over 200 K, in several functionals alike. The model also assumes that H crowds only H, that bare metal atoms crowd only each other, that a co-reactant's own O, N, halogen, Si, B, Al or Zn species crowd only each other (but for O beside a halide or oxide precursor), and that all the rest crowd each other. In DFT's layers those groups do crowd each other. The assumption stands in for a real layer's defects and for reactions on top of it, so the groups' amounts can add up to more than a real face holds. One further run has a single group. Where a layer was calculated in two cells, and its lone fragment binds more strongly in the wider one than in the narrower, that gain is left out, as is any smaller repulsion."}, "checks_against_measurements": ["This model missed our pass mark against published processes (70% of each outcome right, and temperatures within 50 K, better than guessing their median and 75% in order). So did an earlier version, whose cases guided its changes. It ran at its own doses, on flat faces, and is fitted to no case, but wasn't built blind to any. Growth counted, self-limited or not, at any temperature that the paper tried, unless one foreign solid stayed favoured. The figures are rev-vdW-DF2's. Its new cases are too few for a pass. Of 6 processes that grew the metal, it grew it in 3, but all of those are just old cases with one more dose. In 6 that grew an oxide or a nitride, it grew no metal, but nothing else either. For 7 precursors, its temperatures of decomposition were a mean 219 K from the published ones (42% of the absolute temperature; +162 K with its sign), or 120 K (23%; +40 K) if their carbon can become graphite, against 85 K for guessing their median. Many of the published ones are only upper bounds, and one is disputed. On the old cases, which are no test of the changes, it grew the metal in 19 of the 24 that did (RPBE in 4, and rev-vdW-DF2 in 2 if every adsorbate crowds every other), and wrongly in 3 of the 11 that didn't. It was off by 78 K (16%; +58 K) in 18 lowest reported temperatures of growth, against 47 K for guessing, and by 267 K (50%; +255 K) in 8 of decomposition, or 126 K (24%; +37 K) with graphite, against 86 K. Temperatures outside 50 to 650 °C count as those ends, and without graphite 9 of the 15 precursors didn't decompose below 650 °C. Most of the processes that grew the metal burn the ligands of Ru, Rh or Ir, and none confirms the model's growth from a chloride, or of a silicide or an aluminide.", "Against the tabulated enthalpies of 26 whole reactions of 12 precursors (halides, carbonyls and RuO₄), for each molecule of precursor, the mean absolute error was 1.57 eV (47% of the mean size) in rev-vdW-DF2, 1.59 (47%) in r²SCAN+rVV10, 1.94 (57%) in optB88-vdW and 1.76 (52%) in RPBE. Every one was too far uphill in every method, so the methods' spread doesn't show this error. VASP repeated three of them in all but RPBE, and was a further 0.05 to 0.36 eV uphill (2% to 13% of the error). In rev-vdW-DF2, 93 differences between them of over 0.3 eV (5.1 on average) were 15% off, and 95% had the right sign. So rev-vdW-DF2 missed our pass mark (0.5 eV and 15%). For 3 that burn two precursors' ligands, the mean absolute error was 5.53 eV (8.9% of the mean size) in rev-vdW-DF2, 4.46 (7.1%) in r²SCAN+rVV10, 5.67 (9.1%) in optB88-vdW and 4.88 (7.8%) in RPBE. So rev-vdW-DF2 missed our pass mark (the same).", "Against 15 barriers of small molecules on Ru, Rh, Ir and NiAl, derived from measurements (three are those of functionals that match molecular beams, one of them RPBE), the mean absolute error was 0.41 eV (46% of the mean size) in rev-vdW-DF2, 0.50 (55%) in r²SCAN+rVV10, 0.35 (39%) in optB88-vdW and 0.16 (18%) in RPBE. On average rev-vdW-DF2 put the 7 from the gas 0.56 eV (77%) too low, the 5 splittings on the surface 0.29 eV (31%) too low and the 3 recombinations 0.28 eV (22%) too high. In rev-vdW-DF2, 29 differences between them of over 0.2 eV (0.87 on average) were 58% off, and 86% had the right sign. So rev-vdW-DF2 missed our pass mark (0.2 eV and 25%, with differences under 50% off and 85% right in sign). RPBE met it. Trends between faces are barely tested. No measured case had a halogen, a precursor or a large ligand, or was on Mo or a silicide.", "Against 9 binding energies of H, O and small molecules on Ru, Rh and Ir, derived from measurements, the mean absolute error was 0.33 eV (29% of the mean size) in rev-vdW-DF2, 0.49 (43%) in r²SCAN+rVV10, 0.33 (29%) in optB88-vdW and 0.29 (25%) in RPBE. In rev-vdW-DF2, all of them were too strong. RPBE's error is mostly that of NH₃ and two alkanes, which it binds too weakly or not at all. In rev-vdW-DF2, 7 differences between them of over 0.2 eV (0.61 on average) were 25% off, and 100% had the right sign. So rev-vdW-DF2 missed our pass mark (0.2 eV and 25%, with differences under 50% off and 85% right in sign). Trends between faces are barely tested. No measured case had a halogen, a precursor or a large ligand, or was on Mo or a compound."], "this_network": {"fragments": 74, "steps": {"with a saddle": 101, "with no saddle on their lowest proposed path": 1, "with an estimated top": 1}, "layers": 15}, "how_steps_are_given": "Each functional's list is the reaction energy and the barrier (electronic, in eV), and log10 of the rate constant per second at 200, 300 and 400 °C. All are for the bare face, and count from reactants that lie apart, so crowding changes them. A rate is the constant times each reactant's coverage, and a landing's is for one site at its dose's pressure. The bonds and the prefactor are rev-vdW-DF2's, and the prefactor goes with the electronic barrier at 300 °C. The lists of fastest steps rank only scissions, chosen transfers and desorption, and not additions or most other reverse steps, which may be faster.", "cycle": {"simulation": "rev-vdW-DF2's at 575 °C", "outcome": "self-limited growth, off the film's composition, with solid C favoured", "its mean cycle's balance for each Ni atom, to two figures, without traces but with side reactions, which an endless supply of gas can make huge": "Ni(acac)2(g) + 2 SiH4(g) → NiSi2(s) + 0.049 CH2CCHCCH(g) + 0.58 CH3CCH(g) + 2 C2H2(g) + 4 CO(g) + 7.7 H2(g)", "route": "One closed route along that cycle's net flows, for one unit of NiSi2. Others run beside it, so its net reaction needn't be the balance.", "net": {"reaction": "Ni(acac)2(g) + 2 SiH4(g) → NiSi2(s) + 3 C2H2(g) + 4 CO(g) + 8 H2(g)", "electronic energy, and free energy at 200, 300 and 400 °C with each gas at 1 bar, in eV": {"rev-vdW-DF2": [11.93, 2.42, 0.76, -0.92], "r²SCAN+rVV10": [13.17, 3.66, 1.99, 0.31], "optB88-vdW": [11.92, 2.41, 0.74, -0.94], "RPBE": [10.67, 1.16, -0.5, -2.18]}, "agreement": "The functionals disagree on the sign at 300 °C, where they differ by up to 2.49 eV, or 250% of its mean size.", "by_other_methods": {"about": "Enthalpy at 298 K, partly from measurement. The gases and the solid's free atoms are in each method, in Gaussians, with rev-vdW-DF2's vibrations. The atoms condense by their elements' measured enthalpies of sublimation (CRC Handbook, 2000), and a compound forms from its elements in rev-vdW-DF2. It has no spin–orbit coupling, whose lowering of a heavy atom would put deposition further downhill. No rate or simulation uses it. Against the tabulated enthalpies of 12 reductions of gaseous halides and oxides by H₂, the mean absolute error was 0.46 eV (20% of the mean size) in ωB97M-V, 0.55 (23%) in ωB97M(2) and 0.35 (15%) in CCSD(T). So ωB97M-V missed our pass mark (0.5 eV and 15%). On the 26 reactions by which the slabs' methods were checked, the mean absolute error was 0.72 eV (21% of the mean size) in ωB97M-V, 0.85 (25%) in ωB97M(2) and 0.32 (9.4%) in CCSD(T). On the 3 that burn ligands, the mean absolute error was 1.68 eV (2.7% of the mean size) in ωB97M-V, 1.68 (2.7%) in ωB97M(2) and 0.32 (2.1%) in CCSD(T) (on the 1 that gave a value). No scored case had Rh or Ir. The double hybrid ωB97M(2) can break down on Ni and Co complexes: it gives 4.0 eV for Ni(CO)4 → Ni + 4 CO, over twice CCSD(T)'s 1.9. No scored case had Co.", "enthalpy_at_25_°C_eV": {"CCSD(T)": 8.61, "ωB97M-V": 9.15, "ωB97M(2)": 9.5}}}, "doses": [{"dose": "Ni(acac)2", "sum": "Ni(acac)2(g) + 2 Si* → NiSi2(s) + 3 C2H2(g) + 4 CO(g) + 4 H2(g)", "steps": [{"step": "Ni(acac)2(g) → Ni(acac)2*", "rev-vdW-DF2": [-2.47, 0.0, 3.7, 3.7, 3.6], "r²SCAN+rVV10": [-2.86, 0.0, 3.7, 3.7, 3.6], "optB88-vdW": [-2.65, 0.0, 3.7, 3.7, 3.6], "RPBE": [-0.01, 0.0, -3.5, -3.4, -3.3]}, {"step": "Ni(acac)2* → Ni(acac)* + acac*", "note": "Its top is the highest of several saddles.", "rev-vdW-DF2": [-2.69, 0.05, 11.9, 12.0, 12.0], "r²SCAN+rVV10": [-2.8, 0.0, 13.0, 13.1, 13.1], "optB88-vdW": [-2.44, 0.07, 11.7, 11.8, 11.9], "RPBE": [-2.45, 0.22, 10.1, 10.5, 10.8], "bonds_at_the_saddle": "Ni–O 1.95 Å", "log10_prefactor": 12.4}, {"step": "Ni(acac)* → Ni* + acac*", "note": "Its lowest proposed path had no saddle. Any further barrier is the height of a pose on that path over the lowest one.", "rev-vdW-DF2": [-0.37, 0.15, 11.6, 11.9, 12.2], "r²SCAN+rVV10": [-0.41, 0.16, 11.5, 11.9, 12.2], "optB88-vdW": [-0.39, 0.12, 11.9, 12.2, 12.5], "RPBE": [-0.25, 0.08, 12.4, 12.6, 12.8], "log10_prefactor": 13.3}, {"step": "acac* → CH3C(CH)O* + CH3CO*", "times": "2", "rev-vdW-DF2": [-0.45, 0.75, 5.6, 6.9, 7.9], "r²SCAN+rVV10": [-0.6, 0.79, 5.2, 6.6, 7.6], "optB88-vdW": [-0.43, 0.69, 6.3, 7.5, 8.4], "RPBE": [-0.65, 0.6, 7.2, 8.3, 9.0], "bonds_at_the_saddle": "C–C 2.30 Å", "log10_prefactor": 13.6}, {"step": "CH3C(CH)O* → CH3CCH* + O*", "times": "2", "rev-vdW-DF2": [-0.78, 1.05, 1.4, 3.2, 4.6], "r²SCAN+rVV10": [-0.9, 1.19, -0.2, 2.0, 3.5], "optB88-vdW": [-0.8, 1.04, 1.4, 3.3, 4.6], "RPBE": [-0.68, 1.28, -1.1, 1.2, 2.8], "bonds_at_the_saddle": "C–O 1.81 Å", "log10_prefactor": 12.5}, {"step": "CH3CCH* → CH2CCH* + H*", "times": "2", "rev-vdW-DF2": [0.01, 1.2, 1.1, 3.1, 4.5], "r²SCAN+rVV10": [-0.07, 1.2, 1.1, 3.1, 4.5], "optB88-vdW": [0.02, 1.3, 0.1, 2.2, 3.8], "RPBE": [0.16, 1.39, -0.9, 1.4, 3.1], "bonds_at_the_saddle": "C–H 1.62 Å", "log10_prefactor": 13.6}, {"step": "CH2CCH* → CHCCH* + H*", "times": "2", "rev-vdW-DF2": [-0.11, 1.24, 1.3, 3.3, 4.7], "r²SCAN+rVV10": [-0.23, 1.22, 1.5, 3.5, 4.9], "optB88-vdW": [-0.09, 1.28, 0.8, 2.9, 4.4], "RPBE": [0.05, 1.37, -0.1, 2.2, 3.8], "bonds_at_the_saddle": "C–H 1.67 Å", "log10_prefactor": 14.2}, {"step": "CH3CO* → CH3C* + O*", "times": "2", "rev-vdW-DF2": [-0.76, 0.59, 7.1, 8.1, 8.9], "r²SCAN+rVV10": [-0.85, 0.6, 6.9, 8.0, 8.7], "optB88-vdW": [-0.78, 0.57, 7.3, 8.3, 9.0], "RPBE": [-0.65, 0.79, 5.0, 6.4, 7.4], "bonds_at_the_saddle": "C–O 1.98 Å", "log10_prefactor": 13.3}, {"step": "CHCCH* → CHC* + CH*", "times": "2", "rev-vdW-DF2": [0.71, 1.85, -6.0, -2.7, -0.3], "r²SCAN+rVV10": [0.72, 1.88, -6.3, -2.9, -0.5], "optB88-vdW": [0.69, 1.88, -6.3, -2.9, -0.5], "RPBE": [0.68, 2.02, -7.8, -4.1, -1.5], "bonds_at_the_saddle": "C–C 2.10 Å", "log10_prefactor": 13.6}, {"step": "CH3C* → CH2C* + H*", "times": "2", "rev-vdW-DF2": [-0.26, 0.89, 4.4, 5.8, 6.8], "r²SCAN+rVV10": [-0.45, 0.83, 5.0, 6.3, 7.2], "optB88-vdW": [-0.26, 0.9, 4.2, 5.6, 6.7], "RPBE": [-0.15, 1.04, 2.7, 4.4, 5.6], "bonds_at_the_saddle": "C–H 1.59 Å", "log10_prefactor": 13.6}, {"step": "CH2C* → CHC* + H*", "times": "2", "rev-vdW-DF2": [0.51, 1.58, -1.6, 1.1, 3.0], "r²SCAN+rVV10": [0.53, 1.68, -2.6, 0.2, 2.2], "optB88-vdW": [0.51, 1.59, -1.7, 1.0, 2.9], "RPBE": [0.53, 1.65, -2.3, 0.5, 2.4], "bonds_at_the_saddle": "C–H 1.90 Å", "log10_prefactor": 15.0}, {"step": "CHC* → C2* + H*", "rev-vdW-DF2": [-0.03, 0.98, 4.4, 6.0, 7.2], "r²SCAN+rVV10": [-0.16, 0.91, 5.1, 6.6, 7.7], "optB88-vdW": [-0.06, 1.01, 4.1, 5.7, 6.9], "RPBE": [0.04, 1.13, 2.8, 4.7, 6.0], "bonds_at_the_saddle": "C–H 1.85 Å", "log10_prefactor": 14.6}, {"step": "C2* → 2 C*", "rev-vdW-DF2": [0.35, 1.96, -7.2, -3.6, -1.1], "r²SCAN+rVV10": [0.06, 2.13, -9.0, -5.1, -2.3], "optB88-vdW": [0.35, 1.92, -6.8, -3.3, -0.8], "RPBE": [0.31, 1.99, -7.5, -3.8, -1.3], "bonds_at_the_saddle": "C–C 2.45 Å", "log10_prefactor": 13.6}, {"step": "CH* → C* + H*", "times": "2", "rev-vdW-DF2": [0.42, 1.76, -4.0, -1.0, 1.2], "r²SCAN+rVV10": [0.24, 1.87, -5.2, -1.9, 0.4], "optB88-vdW": [0.39, 1.78, -4.2, -1.2, 1.0], "RPBE": [0.43, 1.78, -4.2, -1.2, 1.0], "bonds_at_the_saddle": "C–H 1.73 Å", "log10_prefactor": 14.5}, {"step": "CHC* + H* → C2H2*", "times": "3", "rev-vdW-DF2": [-0.7, 1.15, 1.6, 3.6, 5.1], "r²SCAN+rVV10": [-0.73, 1.25, 0.6, 2.8, 4.4], "optB88-vdW": [-0.7, 1.21, 1.0, 3.2, 4.7], "RPBE": [-0.82, 1.25, 0.6, 2.8, 4.3], "bonds_at_the_saddle": "C–H 1.88 Å", "log10_prefactor": 13.8}, {"step": "C2H2* → C2H2(g)", "times": "3", "rev-vdW-DF2": [2.81, 2.81, -11.8, -6.8, -3.2], "r²SCAN+rVV10": [3.17, 3.17, -15.7, -9.9, -5.9], "optB88-vdW": [2.72, 2.72, -10.8, -5.9, -2.5], "RPBE": [2.24, 2.24, -5.7, -1.7, 1.1], "log10_prefactor": 18.0}, {"step": "C* + O* → CO*", "times": "4", "rev-vdW-DF2": [1.06, 2.01, -8.1, -4.3, -1.7], "r²SCAN+rVV10": [1.48, 2.35, -11.7, -7.3, -4.3], "optB88-vdW": [1.08, 2.03, -8.2, -4.5, -1.8], "RPBE": [0.68, 2.07, -8.6, -4.8, -2.1], "bonds_at_the_saddle": "C–O 2.00 Å", "log10_prefactor": 13.4}, {"step": "CO* → CO(g)", "times": "4", "rev-vdW-DF2": [1.01, 1.01, 5.8, 7.6, 8.7], "r²SCAN+rVV10": [1.08, 1.08, 5.2, 7.0, 8.3], "optB88-vdW": [0.98, 0.98, 6.2, 7.8, 9.0], "RPBE": [0.68, 0.68, 9.4, 10.5, 11.2], "log10_prefactor": 16.5}, {"step": "2 H* → H2*", "times": "4", "rev-vdW-DF2": [1.15, 1.33, -0.4, 2.0, 3.7], "r²SCAN+rVV10": [1.43, 1.52, -2.3, 0.4, 2.3], "optB88-vdW": [1.15, 1.39, -1.0, 1.5, 3.2], "RPBE": [1.08, 1.35, -0.6, 1.8, 3.5], "bonds_at_the_saddle": "H–H 0.88 Å", "log10_prefactor": 13.7}, {"step": "H2* → H2(g)", "times": "4", "rev-vdW-DF2": [0.07, 0.07, 10.9, 10.9, 10.8], "r²SCAN+rVV10": [0.06, 0.06, 11.0, 11.0, 10.9], "optB88-vdW": [0.08, 0.08, 10.7, 10.7, 10.7], "RPBE": [-0.02, 0.0, 11.8, 11.6, 11.4], "log10_prefactor": 11.5}, {"step": "Ni* → Ni(s)", "reaction_energy_eV": {"rev-vdW-DF2": 0.51, "r²SCAN+rVV10": 0.51, "optB88-vdW": 0.49, "RPBE": 0.59}}, {"step": "1/2 Ni(s) + Si* → 1/2 NiSi2(s)", "times": "2", "reaction_energy_eV": {"rev-vdW-DF2": -0.02, "r²SCAN+rVV10": 0.07, "optB88-vdW": -0.04, "RPBE": 0.0}}]}, {"dose": "SiH4", "sum": "2 SiH4(g) → 4 H2(g) + 2 Si*", "steps": [{"step": "SiH4(g) → SiH4*", "times": "2", "rev-vdW-DF2": [-0.27, 0.0, 5.2, 5.1, 5.1], "r²SCAN+rVV10": [-0.28, 0.0, 5.2, 5.1, 5.1], "optB88-vdW": [-0.31, 0.0, 5.2, 5.1, 5.1], "RPBE": [0.13, 0.13, 2.6, 3.0, 3.4]}, {"step": "SiH4* → SiH3* + H*", "times": "2", "rev-vdW-DF2": [-1.21, 0.2, 9.3, 9.7, 9.9], "r²SCAN+rVV10": [-1.43, 0.15, 9.8, 10.1, 10.3], "optB88-vdW": [-1.19, 0.25, 8.8, 9.2, 9.5], "RPBE": [-1.19, 0.25, 8.8, 9.2, 9.5], "bonds_at_the_saddle": "Si–H 1.55 Å", "log10_prefactor": 11.4}, {"step": "SiH3* → SiH2* + H*", "times": "2", "rev-vdW-DF2": [-0.44, 0.41, 8.4, 9.1, 9.5], "r²SCAN+rVV10": [-0.56, 0.31, 9.4, 9.9, 10.3], "optB88-vdW": [-0.39, 0.54, 7.0, 7.9, 8.6], "RPBE": [-0.4, 0.5, 7.4, 8.2, 8.8], "bonds_at_the_saddle": "Si–H 2.18 Å", "log10_prefactor": 12.6}, {"step": "SiH2* → SiH* + H*", "times": "2", "rev-vdW-DF2": [-0.92, 0.3, 9.6, 10.0, 10.4], "r²SCAN+rVV10": [-1.16, 0.25, 10.1, 10.5, 10.8], "optB88-vdW": [-0.81, 0.41, 8.3, 9.0, 9.5], "RPBE": [-0.87, 0.34, 9.1, 9.6, 10.0], "bonds_at_the_saddle": "Si–H 1.81 Å", "log10_prefactor": 12.7}, {"step": "SiH* → Si* + H*", "times": "2", "rev-vdW-DF2": [-0.28, 0.56, 7.5, 8.5, 9.2], "r²SCAN+rVV10": [-0.32, 0.56, 7.5, 8.5, 9.2], "optB88-vdW": [-0.27, 0.62, 6.9, 8.0, 8.8], "RPBE": [-0.26, 0.6, 7.1, 8.2, 8.9], "bonds_at_the_saddle": "Si–H 2.02 Å", "log10_prefactor": 13.5}, {"step": "2 H* → H2*", "times": "4", "values": "as above"}, {"step": "H2* → H2(g)", "times": "4", "values": "as above"}]}]}, "competing_reactions": {"fastest_steps_of_each_reactant_and_ligand": {"Ni(acac)2*": [{"step": "Ni(acac)2* → Ni(acac)* + acac*", "values": "as above"}, {"step": "Ni(acac)2* → Ni(CH3C(O)CHC(CH2)O)(acac)* + H*", "note": "Its top is the highest of several saddles.", "rev-vdW-DF2": [-1.86, 0.47, 9.0, 9.6, 10.0], "r²SCAN+rVV10": [-2.04, 0.49, 8.8, 9.4, 9.8], "optB88-vdW": [-1.75, 0.64, 7.1, 8.0, 8.6], "RPBE": [-1.66, 0.74, 6.0, 7.1, 7.9], "bonds_at_the_saddle": "C–H 1.60 Å", "log10_prefactor": 13.6}, {"step": "Ni(acac)2* + H* → Ni(acac)* + Hacac*", "note": "Its top isn't a converged saddle, but is held where a learned potential's was.", "rev-vdW-DF2": [-1.57, 0.71, 4.4, 5.8, 6.7], "r²SCAN+rVV10": [-1.61, 1.01, 1.2, 3.1, 4.4], "optB88-vdW": [-1.23, 0.87, 2.7, 4.3, 5.5], "RPBE": [-1.19, 0.7, 4.5, 5.8, 6.8], "log10_prefactor": 12.0}, {"step": "Ni(acac)2* → Ni(acac)2(g)", "rev-vdW-DF2": [2.47, 2.47, -6.0, -1.5, 1.7], "r²SCAN+rVV10": [2.86, 2.86, -10.2, -4.9, -1.3], "optB88-vdW": [2.65, 2.65, -8.0, -3.1, 0.3], "RPBE": [0.01, 0.01, 13.0, 13.1, 13.1], "log10_prefactor": 20.2}], "SiH4*": [{"step": "SiH4* → SiH4(g)", "rev-vdW-DF2": [0.27, 0.27, 11.3, 11.6, 11.8], "r²SCAN+rVV10": [0.28, 0.28, 11.2, 11.5, 11.7], "optB88-vdW": [0.31, 0.31, 10.9, 11.3, 11.5], "RPBE": [-0.13, 0.0, 13.0, 13.1, 13.1], "log10_prefactor": 14.0}, {"step": "SiH4* → SiH3* + H*", "values": "as above"}], "acac*": [{"step": "acac* → CH3C(CH)O* + CH3CO*", "values": "as above"}, {"step": "acac* → CH3C(O)CHC(CH2)O* + H*", "rev-vdW-DF2": [-0.23, 0.78, 5.7, 6.9, 7.7], "r²SCAN+rVV10": [-0.35, 0.81, 5.3, 6.6, 7.4], "optB88-vdW": [-0.24, 0.78, 5.7, 6.9, 7.7], "RPBE": [-0.14, 0.84, 5.0, 6.3, 7.2], "bonds_at_the_saddle": "C–H 1.50 Å", "log10_prefactor": 13.7}]}, "the_precursor_alone": {"about": "One dose and purge of the precursor on the clean face at 400 °C, in rev-vdW-DF2's simulation.", "gases_given_off_less_taken_up_per_nm2": {"H2(g)": 3.7, "Ni(acac)2(g)": -1.1, "CH3CCH(g)": 0.14, "CO(g)": 0.064, "C2H2(g)": 0.034, "CH2CCHCCH(g)": 0.0064}, "left_on_each_nm2": {"O*": 4.2, "Si*": 2.6, "Ni*": 1.3, "CHCCH*": 1.1, "CH2CCHCCH*": 0.74, "CH2CCC*": 0.7}, "one_of_its_routes": "Ni(acac)2(g) → Ni* + 2 CH2CCHCCH* + 3 H2(g) + 4 O*", "steps": [{"step": "Ni(acac)2(g) → Ni(acac)2*", "values": "as above"}, {"step": "Ni(acac)2* → Ni(acac)* + acac*", "values": "as above"}, {"step": "Ni(acac)* → Ni* + acac*", "values": "as above"}, {"step": "acac* → CH3C(O)CHC(CH2)O* + H*", "times": "2", "values": "as above"}, {"step": "CH3C(O)CHC(CH2)O* → CH3CCHC(CH2)O* + O*", "times": "2", "rev-vdW-DF2": [-0.69, 0.74, 5.6, 7.0, 7.9], "r²SCAN+rVV10": [-0.77, 0.78, 5.2, 6.6, 7.6], "optB88-vdW": [-0.7, 0.73, 5.7, 7.0, 8.0], "RPBE": [-0.58, 0.93, 3.7, 5.4, 6.6], "bonds_at_the_saddle": "C–O 1.95 Å", "log10_prefactor": 13.5}, {"step": "CH3CCHC(CH2)O* → CH3CCHCCH2* + O*", "times": "2", "rev-vdW-DF2": [-1.31, 1.13, 2.2, 4.2, 5.7], "r²SCAN+rVV10": [-1.45, 1.21, 1.4, 3.5, 5.1], "optB88-vdW": [-1.34, 1.05, 3.1, 5.0, 6.3], "RPBE": [-1.36, 0.94, 4.2, 5.9, 7.1], "bonds_at_the_saddle": "C–O 2.30 Å", "log10_prefactor": 14.2}, {"step": "CH3CCHCCH2* → CH2CCHCCH2* + H*", "times": "2", "rev-vdW-DF2": [-0.06, 1.06, 2.8, 4.5, 5.7], "r²SCAN+rVV10": [-0.21, 1.08, 2.5, 4.3, 5.6], "optB88-vdW": [-0.03, 1.07, 2.7, 4.4, 5.7], "RPBE": [0.04, 1.22, 1.2, 3.2, 4.6], "bonds_at_the_saddle": "C–H 1.62 Å", "log10_prefactor": 13.9}, {"step": "CH2CCHCCH2* → CH2CCHCCH* + H*", "times": "2", "rev-vdW-DF2": [-0.17, 1.27, 0.5, 2.7, 4.2], "r²SCAN+rVV10": [-0.23, 1.29, 0.3, 2.5, 4.0], "optB88-vdW": [-0.24, 1.28, 0.3, 2.5, 4.1], "RPBE": [-0.19, 1.38, -0.7, 1.7, 3.4], "bonds_at_the_saddle": "C–H 1.66 Å", "log10_prefactor": 13.8}, {"step": "2 H* → H2*", "times": "3", "values": "as above"}, {"step": "H2* → H2(g)", "times": "3", "values": "as above"}]}, "by_thermodynamics": {"about": "Each reactant's most favourable overall reaction by itself or with the film, whatever its rate, among the calculated solids and this network's gases, by rev-vdW-DF2's free energy at 300 °C.", "Ni(acac)2": {"reaction": "25 NiSi(s) + Ni(acac)2(g) → 13 Ni2Si(s) + 2 SiO2(s) + 10 SiC(s) + 7 H2(g)", "electronic energy, and free energy at 200, 300 and 400 °C with each gas at 1 bar, in eV": {"rev-vdW-DF2": [-10.33, -14.33, -14.87, -15.39], "r²SCAN+rVV10": [-12.26, -16.26, -16.8, -17.32], "optB88-vdW": [-11.49, -15.49, -16.03, -16.55], "RPBE": [-6.59, -10.59, -11.13, -11.65]}, "agreement": "The functionals agree on the sign at 300 °C, where they differ by up to 5.67 eV, or 39% of its mean size."}, "SiH4": {"reaction": "NiSi(s) + SiH4(g) → NiSi2(s) + 2 H2(g)", "electronic energy, and free energy at 200, 300 and 400 °C with each gas at 1 bar, in eV": {"rev-vdW-DF2": [-0.23, -0.75, -0.85, -0.95], "r²SCAN+rVV10": [-0.29, -0.81, -0.91, -1.01], "optB88-vdW": [-0.08, -0.61, -0.7, -0.8], "RPBE": [-0.02, -0.54, -0.64, -0.74]}, "agreement": "The functionals agree on the sign at 300 °C, where they differ by up to 0.27 eV, or 35% of its mean size."}}, "decomposition_in_the_gas": {"method": "Single points in Gaussian bases in our DFT code, on PBE0-D3(BJ) structures, for the single steps that a search with the learned potential OrbMol-v2 found likeliest. Saddles have transition-state theory's rates, and bonds that break without one a ceiling, from rejoining at every collision. The rates are for 10 Pa of the vapour in 100 Pa of N2, and are forward ones alone, so less is lost where the products rejoin. Surfaces, chains and routes of several steps aren't counted, and can be far faster. Against 5 measured rates of silanes' and aluminium alkyls' eliminations at high pressure, the rates were off by a mean factor of 18.1 in ωB97M-V, 19.8 in PBE0-D3(BJ) and 86.0 in r²SCAN-D4. As free-energy barriers, in ωB97M-V, 8 differences between them of over 0.2 eV (0.68 on average) were 29% off, and 100% had the right sign. So ωB97M-V missed our pass mark (tenfold, with differences under 50% off and 85% right in sign). No transition metal's rate was checked, nor the slowing at low pressure. These rates aren't in the simulation.", "Ni(acac)2": {"fastest_at_400_°C": "Ni(acac)2 → Ni(acac)(CH3) + CH3C(O)CHCO", "doubts": ["Some of these results are doubtful; see the notes after them."], "log10 of a ceiling on the calculated channels' forward rate per second at 200, 300 and 400 °C": {"ωB97M-V": [-10.2, -6.0, -3.0], "PBE0-D3(BJ)": [-9.4, -5.3, -2.4], "r²SCAN-D4": [-10.0, -4.3, -0.3], "ωB97M(2)": [-12.4, -6.2, -1.9], "CCSD(T)": [-10.5, -4.7, -0.6]}, "notes_on_the_results": {"doubts": ["The fastest channel, Ni(acac)2 → Ni(acac)(CH3) + CH3C(O)CHCO, needs a change of spin, so its real rate may be lower by many powers of ten.", "ωB97M-V's barrier of Ni(acac)2 → Ni(acac)(CH3) + CH3C(O)CHCO is 31 kJ/mol above CCSD(T)'s 192 (both electronic), so the main value is unsure."]}}, "SiH4": {"fastest_at_400_°C": "SiH4 → SiH2 + H2", "doubts": ["This molecule is one of the check's. At 837 °C and high pressure, ωB97M-V's rate for single molecules is 7.4 times too slow."], "log10 of the calculated channels' forward rate per second at 200, 300 and 400 °C": {"ωB97M-V": [-13.9, -9.4, -6.3], "PBE0-D3(BJ)": [-14.8, -10.2, -6.9], "r²SCAN-D4": [-15.2, -10.5, -7.2], "ωB97M(2)": [-14.9, -10.2, -7.0], "CCSD(T)": [-14.4, -9.8, -6.7]}}}}, "simulated_growth": {"about": "Simulated every 25 °C. Growth is the metal's atoms a nm² in the last cycle, and counts from 0.15. It's unlimited, as in chemical vapour deposition, if it's over 30 or if a dose of the precursor by itself still deposits over a quarter as much after 200 to 1,900 s of it, on the shared steps, which lack any traps or routes that this cycle's add. That deposit may then still be changing, by tenfold or more. What one reactant deposits otherwise is named at about that share, and etching is a net loss of the metal. Such rates assume an endless supply of gas. Self-limited growth needn't be saturated, since the cycle may clear the residues that stop a reactant by itself. A window is where growth is self-limited, the metal's share of the deposit is within 9 at.% of the film's, the precursor doesn't go on depositing with its residues, and no foreign solid is named. One is named only if it's favoured at the end of every dose (in unlimited growth, of the precursor's), among the elements and the incomplete set of compounds, nearly all binary, that were calculated. The face also has to hold over one atom a nm² of each of its foreign elements, even if only in whole ligands, so a solid may be favoured within a window too. Of several, the one that gains most for each of its atoms is named, though another may be more stable. Where the cycles swing, and no solid passes that test in all of them, one that passes it in over half of them is named. Wherever growth passed those tests as self-limited, up to five cycles were also run with the precursor's dose 100 times as long, and likewise with that of any co-reactant with Al or Zn. The precursor's part of a deposit is its metal, and that co-reactant's is all the rest. Unless that part was then under 4.5 atoms a nm², or under 7.5 times the usual growth, whole runs followed with the dose 10 and 100 times as long, and one that swings gives its mean. A rise from one length to the next is steep if each usual dose's length adds over 0.15 atoms a nm², and over a quarter of the usual growth. Growth doesn't count as self-limited where that part passes 45 atoms a nm² (80 for the precursor on a metal, with a co-reactant of Si or B, or with one of Al or Zn where the precursor alone deposits under 0.15) with or after a steep rise, even if it then levels off. Where the hundredfold dose gave under 45, but over 13.5 and over 22.5 times the usual growth, a dose 1,000 times as long was run too, which counts only if its own rise is steep. All those runs start from the clean face, which a longer dose can poison sooner, so a rise can be missed. The amounts are given up to 400 °C, and not for the further runs. All four functionals put every checked deposition from a halide, a carbonyl or RuO4 too far uphill, by about half of its enthalpy's mean size, so a lack of growth, or etching, may be false even where they agree.", "doubt": "Any metal from the precursor by itself grows at this compound face's rates, though it would soon cover the face, so such growth may be false. The precursor's carbon has no sink in the model's main runs, so any that stays shuts the face, and limits the growth by assumption. A lack of deposition by the precursor alone, or a window's upper end, is therefore no sign that it's stable. In the other limit, if its carbon can also become graphite with no barrier, which may be too easy, the precursor alone still stops up to 650 °C in rev-vdW-DF2. Other residues, or fragments that don't reach bare C, can still shut the face, so that is no sign of stability either. Near or below the simulated amounts of O*, DFT's layers rebuild the face or react, so their saturation is unsure, and a real face may go on reacting.", "rev-vdW-DF2": {"outcomes": {"50 to 175 °C": "no growth of NiSi, with solid SiO2 favoured", "200 to 300 °C": "no growth of NiSi, with solid C favoured", "325 to 400 °C": "no growth of NiSi, with solid SiO2 favoured", "425 to 500 °C": "no growth of NiSi, with solid SiC favoured", "525 to 550 °C": "no growth of NiSi, with solid C favoured", "575 to 600 °C": "self-limited growth, off the film's composition, with solid C favoured", "625 °C": "unlimited growth, off the film's composition, with solid C favoured", "650 °C": "growth, off the film's composition, with solid C favoured; the deposit rises steeply with a longer dose of Ni(acac)2, to several layers"}, "°C": [100, 150, 200, 250, 300, 350, 400], "Ni in a cycle": [0, 0, 0, 0, 0, 0, 0], "Si in a cycle": [0.012, 0, 0, 0, 0.0057, 0.0088, 0], "Ni from the precursor alone, with no sink for its carbon": [0, 0, 0, 0, 0, 0, 0], "Ni from the precursor alone, if its residues can form solids, and its carbon graphite, with no barrier": [0, 0, 0, 0, 0, 0, 0.0056], "still_changing_in_the_last_cycle": "375 to 450 °C", "where_the_layer_swings_from_cycle_to_cycle_so_that_the_last_ones'_mean_is_given": "575 to 625 °C", "C left in broken ligands by its first dose": [24, 17, 12, 12, 10, 10, 10], "at_400_°C_where_the_cycles_give_no_growth": {"left_on_each_nm2": {"Si*": 13, "O*": 6.5, "CH2CCC*": 1.6, "CHCCH*": 0.99}, "most_limiting_step": "None was confirmed. Making CHCCH* → CHC* + CH* ten times faster both ways raises the growth a few cycles later from 0.001 to 0.0072, the most of 28 tried that pile up no residue, but that gain fades. Over the last 20 of 200 more cycles the mean growth is 0.00053 with that haste, and 0.00077 without. No other step was followed so long."}}, "r²SCAN+rVV10": {"outcomes": {"50 to 225 °C": "no growth of NiSi, with solid SiO2 favoured", "250 °C": "no growth of NiSi, with solid C favoured", "275 to 575 °C": "no growth of NiSi, with solid SiC favoured", "600 to 625 °C": "no growth of NiSi, with solid C favoured", "650 °C": "self-limited growth, off the film's composition, with solid C favoured"}, "°C": [100, 150, 200, 250, 300, 350, 400], "Ni in a cycle": [0, 0.0064, 0, 0, 0, 0, 0], "Si in a cycle": [0, 0.031, 0, 0, 0, 0, 0], "Ni from the precursor alone, with no sink for its carbon": [0, 0, 0, 0, 0, 0, 0], "Ni from the precursor alone, if its residues can form solids, and its carbon graphite, with no barrier": [0, 0, 0, 0, 0, 0, 0], "still_changing_in_the_last_cycle": "525 to 550 °C", "C left in broken ligands by its first dose": [25, 25, 15, 16, 17, 14, 12], "at_400_°C_where_the_cycles_give_no_growth": {"left_on_each_nm2": {"Si*": 13, "O*": 6.3, "CHCCH*": 1.5, "CH2CCC*": 1.3}, "most_limiting_step": "The face is still slowly filling with C, of which the doses remove less than they bring."}}, "optB88-vdW": {"outcomes": {"50 to 175 °C": "no growth of NiSi, with solid SiO2 favoured", "200 to 300 °C": "no growth of NiSi, with solid C favoured", "325 °C": "no growth of NiSi, with solid SiO2 favoured", "350 to 400 °C": "no growth of NiSi, with solid SiC favoured", "425 °C": "no growth of NiSi, with solid SiO2 favoured", "450 to 500 °C": "no growth of NiSi, with solid C favoured", "525 to 625 °C": "self-limited growth, off the film's composition, with solid C favoured", "650 °C": "unlimited growth, off the film's composition, with solid C favoured; the precursor by itself deposits more if its residues can form Ni3C (which is unstable to its elements at 300 °C, and so stands for an impure film)"}, "°C": [100, 150, 200, 250, 300, 350, 400], "Ni in a cycle": [0, 0, 0, 0, 0, 0, 0], "Si in a cycle": [0.0054, 0.017, 0, 0, 0, 0, 0], "Ni from the precursor alone, with no sink for its carbon": [0, 0, 0.0075, 0, 0.0056, 0, 0], "Ni from the precursor alone, if its residues can form solids, and its carbon graphite, with no barrier": [0, 0, 0.01, 0, 0.0055, 0, 0], "still_changing_in_the_last_cycle": "500 °C", "C left in broken ligands by its first dose": [25, 15, 17, 16, 12, 11, 11], "at_400_°C_where_the_cycles_give_no_growth": {"left_on_each_nm2": {"Si*": 13, "O*": 7.0, "CH2CCC*": 1.8, "CHCCH*": 0.64}, "most_limiting_step": "None was confirmed. Making CHCCH* → CHC* + CH* ten times faster both ways raises the growth a few cycles later from 0.0023 to 0.0086, the most of 29 tried that pile up no residue, but that gain fades. Over the last 20 of 200 more cycles the mean growth is 0.0015 with that haste, and 0.0019 without. No other step was followed so long."}}, "RPBE": {"outcomes": {"50 to 650 °C": "no growth of NiSi"}, "°C": [100, 150, 200, 250, 300, 350, 400], "Ni in a cycle": [0, 0, 0.0089, 0, 0, 0, 0], "Si in a cycle": [0, 0.0063, 0.011, 0.012, 0.044, 0, 0], "Ni from the precursor alone, with no sink for its carbon": [0, 0, 0, 0, 0, 0, 0], "Ni from the precursor alone, if its residues can form solids, and its carbon graphite, with no barrier": [0, 0, 0, 0, 0, 0, 0], "still_changing_in_the_last_cycle": "200 to 225 and 325 °C", "C left in broken ligands by its first dose": [0, 0, 0, 0, 0, 0, 0], "at_400_°C_where_the_cycles_give_no_growth": {"left_on_each_nm2": {"Si*": 13}, "most_limiting_step": "Ni(acac)2* → Ni(acac)* + acac*, in the dose and purge of Ni(acac)2. Its barrier on the bare face is 0.22 eV. Made ten times faster both ways, it raises the growth a few cycles later from 5.7e-05 to 0.00053, the most of 17 tried that pile up no residue. Over the last 20 of 200 more cycles the mean growth is 0.00039 with that haste, and 5.4e-05 without."}}, "rev-vdW-DF2, if every adsorbate crowds every other": {"50 to 150 °C": "no growth of NiSi, with solid SiO2 favoured", "175 to 275 °C": "no growth of NiSi, with solid C favoured", "300 to 425 °C": "no growth of NiSi, with solid SiO2 favoured", "450 to 500 °C": "no growth of NiSi, with solid SiC favoured", "525 °C": "no growth of NiSi", "550 to 650 °C": "no growth of NiSi; the precursor by itself deposits more if its residues can form Ni3C (which is unstable to its elements at 300 °C, and so stands for an impure film)"}}, "one_simulated_cycle": {"about": "The mean of the last 40 of the 100 cycles, which swing, of rev-vdW-DF2's simulation at 575 °C, on each nm². Only the largest amounts are given.", "doses": [{"dose": "Ni(acac)2", "gases_given_off_less_taken_up": {"CO(g)": 1.2, "H2(g)": 0.98, "Ni(acac)2(g)": -0.3, "C2H2(g)": 0.27, "CH3CCH(g)": 0.17, "CH2CCHCCH(g)": 0.014}, "left_after_its_purge": {"Si*": 12, "CH2CCC*": 2.2, "C2*": 2.1, "C*": 0.17}, "change_in_solids": {"NiSi2(s)": 0.27, "NiSi(s)": 0.027}}, {"dose": "SiH4", "gases_given_off_less_taken_up": {"H2(g)": 1.3, "SiH4(g)": -0.59, "C2H2(g)": 0.33}, "left_after_its_purge": {"Si*": 13, "C2*": 2.7, "CH2CCC*": 1.8, "C*": 0.19}, "change_in_solids": {"NiSi2(s)": 0.029, "NiSi(s)": -0.027}}]}, "simulated_window_up_to_400_°C": {"rev-vdW-DF2": "none", "r²SCAN+rVV10": "none", "optB88-vdW": "none", "RPBE": "none", "agreement": "No functional has one.", "rev-vdW-DF2, if every adsorbate crowds every other": "none"}}